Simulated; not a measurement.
{"formula": "Y2Zr4Ga3C3", "space_group": "C2/c", "property": "electric field gradients and quadrupole couplings", "method": {"name": "r²SCAN", "program": "dft", "known_error": "In our tests on 74 crystals, 83 quadrupole couplings of various elements lay typically 10% from the measured ones, and within 25% four times in five, though small ones can be far off."}, "notes": ["The gradients are for atoms at rest. Vzz is the tensor's principal value of largest size. A coupling is the size of eQVzz/h, for the isotope's tabulated quadrupole moment Q (Stone, IAEA, INDC(NDS)-0833, 2021). A site's number counts its element's sites in the structure's order."], "values": {"sites": {"Y": {"Vzz_1e21_V_per_m2": 4.76, "asymmetry": 0.11}, "Zr1": {"Vzz_1e21_V_per_m2": 1.76, "asymmetry": 0.29, "isotope": "91Zr", "quadrupole_coupling_size_MHz": 7.48, "highest_NQR_line_MHz": 2.21}, "Zr2": {"Vzz_1e21_V_per_m2": 1.52, "asymmetry": 0.36, "isotope": "91Zr", "quadrupole_coupling_size_MHz": 6.48, "highest_NQR_line_MHz": 1.9}, "Ga1": {"Vzz_1e21_V_per_m2": -14.7, "asymmetry": 0.14, "Vzz_axis": "at 35° to its shortest bond (to Zr)", "isotope": "69Ga", "quadrupole_coupling_size_MHz": 60.9, "highest_NQR_line_MHz": 30.5}, "Ga2": {"Vzz_1e21_V_per_m2": -14.5, "asymmetry": 0.15, "Vzz_axis": "at 35° to its shortest bond (to Zr)", "isotope": "69Ga", "quadrupole_coupling_size_MHz": 60.0, "highest_NQR_line_MHz": 30.1}, "C1": {"Vzz_1e21_V_per_m2": 1.11, "asymmetry": 0.29}, "C2": {"Vzz_1e21_V_per_m2": -0.71, "asymmetry": 0.31}}}, "structure": {"cell": {"a": 10.134, "b": 5.857, "c": 14.809, "beta": 103.54}, "sites": [["Y", "8f", 0.0445, 0.0824, 0.89], ["Zr", "8f", 0.1113, 0.4108, 0.084], ["Zr", "8f", 0.2245, 0.4185, 0.416], ["Ga", "4e", 0, 0.445, 0.25], ["Ga", "8f", 0.2345, 0.1495, 0.2507], ["C", "4c", 0.25, 0.25, 0], ["C", "8f", 0.086, 0.258, 0.5001]], "relaxed_in": "r²SCAN", "starting_structure": "a calculated one from the Open Quantum Materials Database"}, "ground_state": {"method": "r²SCAN", "program": "dft", "energy_above_hull_meV_per_atom": 81, "magnetic_order": "none"}, "notes_on_the_results": {"notes": ["By Löwdin's projections, Ga1's p orbital along the axis of Vzz holds 1.07 electrons, and the two across it 0.70 each on average; Ga2's p orbital along the axis of Vzz holds 1.06 electrons, and the two across it 0.70 each on average. These counts move charge from anions to cations, so they compare only between sites with like neighbours, and to about 0.03 electron. In our tests such counts followed large changes of a gradient, but not always those of about 10%.", "At Y, Zr1, Zr2, C1 and C2, a coarser mesh of k-points may change the gradient by up to a quarter, or by 0.04 × 10²¹ V/m² where it is small."]}, "run_times": {"this_property": ["r²SCAN single point with electric field gradients, 2 runs (24 atoms): 38 s (243 k-points) and 61 s (484 k-points) on 16 vCPUs (Intel Xeon).", "r²SCAN single point (24 atoms, 243 k-points): 48 s on 16 vCPUs (Intel Xeon).", "Together these used 39 vCPU-minutes."]}}